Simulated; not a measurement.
{"formula": "Zn2GeSiN4", "space_group": "P2_1", "property": "band gap", "method": {"name": "HSE06, without phonons or spin–orbit coupling, but for the values that name the coupling", "program": "dft"}, "values": {"band_gap_eV": 4.16, "gap_type": "direct", "valence_top_at": "Γ", "conduction_bottom_at": "Γ", "least_direct_gap_eV": 4.16, "band_gap_with_spin_orbit_eV": 4.15}, "structure": {"cell": {"a": 5.343, "b": 5.098, "c": 6.342, "beta": 90.25}, "sites": [["Zn", "2a", 0.0787, 0, 0.3721], ["Zn", "2a", 0.4106, 0.5009, 0.8788], ["Ge", "2a", 0.4245, 0.503, 0.3704], ["Si", "2a", 0.0742, -0.0011, 0.8786], ["N", "2a", 0.0573, 0.3423, 0.9035], ["N", "2a", 0.091, 0.4007, 0.3482], ["N", "2a", 0.3864, 0.8991, 0.8603], ["N", "2a", 0.4361, 0.8653, 0.3879]], "relaxed_in": "r²SCAN", "starting_structure": "a calculated one from the Materials Project"}, "ground_state": {"method": "r²SCAN", "program": "dft", "energy_above_hull_meV_per_atom": 6, "band_gap_eV": 3.18, "magnetic_order": "none"}, "notes_on_the_results": {"notes": ["The gap with spin–orbit coupling is HSE06's, less the 0.01 eV that the coupling takes from the gap in r²SCAN on this structure."], "on_the_method": {"known_error": "In our tests on crystals other than halides to which it gave 4 to 6 eV, HSE06 missed 14 measured band gaps by 0.4 eV on average, nearly always too narrow, and 28 edges of absorption by as much, either way."}}, "run_times": {"this_property": ["HSE06 single point with band energies (16 atoms, 36 k-points, bands at 8 k-points): 27 s on 16 vCPUs (AMD EPYC).", "r²SCAN+SOC single point with band energies (16 atoms, 54 k-points, with a search for the band edges over many further k-points): 43 s on 16 vCPUs (AMD EPYC).", "Together these used 19 vCPU-minutes.", "Of these, the runs added for a study of the band edges with spin–orbit coupling (methods run: r²SCAN+SOC) used 11 vCPU-minutes.", "A calculation may also rest on runs that weren't added for it."]}}